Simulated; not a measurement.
{"property": "core-level binding energies and their shifts (XPS)", "surface": "bare Cu(100)", "species": "NO (nitric oxide), adsorbed whole. Its N is bonded to 4 Cu of the surface.", "structure_from": "r²SCAN+rVV10 in our DFT code relaxed it, after a search with a learned potential. It's the lowest structure found in which the adsorbate stays whole, and its reactions, which may lead lower, weren't searched for. In that functional it lies at -1.52 eV from the clean slab and the free adsorbate.", "series": ["Core levels after adsorption of light diatomic gases on bare Cu(100), changing the molecule"], "slab": "The slab was cut from the bulk crystal, with 4 atomic layers. The lowest 2 are held at the bulk's places. Here its cell has 64 Cu, N and O in all, on 1.01 nm², which makes 0.99 of the added species per nm².", "definition": "A binding energy is the energy that takes one electron out of that atom's core shell, with the other electrons relaxed and the nuclei held, as in the main line of an X-ray photoelectron spectrum (XPS). It counts from the Fermi level. For a shift from a gas, the clean face's work function is added. A shift is this line less the other, so that a positive one is a higher binding energy. Its initial-state part is the change in the depth of the shell's Kohn–Sham level without a hole, and its final-state part is the rest, which is negative where the hole is better screened. Satellites, multiplets and vibrations are left out.", "method": "Plane-wave PAW DFT in VASP 6.6.1, in r²SCAN, RPBE and PBEsol, all on that one structure, with a cutoff of 450 eV, real-space projectors, Gaussian smearing of 0.15 eV, a shifted 4×4 mesh, and the Coulomb kernel cut off across the vacuum. The PAW files are Cu, N_GW and O. Each energy is the difference of two self-consistent total energies, with and without the hole (ΔSCF). The hole is spherical and has no spin, and the rest of the core is frozen. The runs have no spin. The electron goes to the Fermi level. Our own classical correction, for a charge and its mirror image with the calculated dipole, takes out the repulsion of the hole's periodic images. Charges are Bader's, from critic2, and count the hole's own. They're only a rough guide to a shift, since a hole makes its atom's basin swell, and the border between two atoms of one element moves easily. So a species' gain of Bader electrons overstates what the hole draws from the slab, most of all where its atom is bonded to the surface. A bond here is a distance within about 0.4 Å of the sum of two covalent radii.", "scale": "The calculation gives only differences, so each functional is made to match one measured line of each element, which no shift depends on: N 1s at 405.52 eV in NH3 gas (as given by Jana and Herbert, 2023); O 1s at 539.9 eV in H2O gas (as given by Ozaki et al., 2016); Cu 2p3/2 at 932.7 eV from the Fermi level in copper (as given by the X-Ray Data Booklet).", "known_errors": "Our lab check was on faces of metals, clean and with atoms or small molecules. r²SCAN missed 19 measured shifts of the substrate's own top atoms by 0.07 eV on average, or 20% of their mean size (RPBE by 0.06 eV and PBEsol by 0.06 eV), and by 0.1 at most, and had the right sign in 15 of the 15 of 0.2 eV or more. It missed 34 binding energies by 0.20 eV on average, or 0.05% (RPBE by 0.26 eV and PBEsol by 0.27 eV), and by 0.7 at most. In a change of those from one species or surface to another it missed by 0.29 eV, or 23% of the changes' mean size. That met our own marks. On the molecules by which we chose the PAW files, r²SCAN's shifts differed on average from those of all-electron PySCF, whose whole core relaxes, by 0.04 eV for N (1%; 8 molecules; 0.02 eV in the final-state part alone), 0.03 eV for O (2%; 8 molecules; 0.05 eV in the final-state part alone) and 0.09 eV for Cu (16%; 3 molecules; 0.10 eV in the final-state part alone). In tests on Al, Cu or Ru, a line moved by 0.02 eV on average and 0.07 at most with the holes twice as far apart, at the same coverage (6 holes, in PBEsol); by 0.01 eV on average and 0.02 at most with a finer k-mesh (6 holes, in PBEsol); by 0.04 eV on average and 0.14 at most with a cutoff of 600 eV and exact projectors (6 holes, in r²SCAN). At the top of a tall species the holes' distance moved one by 0.11 eV. No thicker slab of a metal was tested. No shift of a surface species from a free molecule was checked against measurements, and such a one also has the error of the face's vacuum level. The lines are for this coverage, and include the field of the species in the other cells. In three PBEsol tests outside metals, a quarter of the coverage moved a line by 0.14 to 0.37 eV, or 14 to 27% of the species' change to the vacuum level. A line also depends on its structure: bonds 0.02 Å shorter moved one molecule's Hf 4f by 0.22 eV.", "substrate": {"about": "Its own lines are of a hole in a supercell of 64 atoms of the bulk crystal, at the slab's calculated lattice. The scales' crystals have lattices of their own, so even a pure metal's line can differ a little from the one that sets its scale.", "binding_energy_eV": {"Cu 2p3/2": {"r²SCAN": 932.8, "RPBE": 932.81, "PBEsol": 932.81}}, "clean_face's_work_function_eV": {"r²SCAN": 4.59, "RPBE": 4.37, "PBEsol": 4.68}, "work_function_with_the_species_in_r²SCAN_eV": 4.9}, "lines": [{"line": "N 1s", "atom": "N1", "which_is": "N in NO, bonded to O, and to 4 Cu of the surface", "atoms_like_it_with_itself": 1, "bond_lengths_ang": {"O": [1.23], "surface Cu": [2.06, 2.07, 2.07, 2.07]}, "height_over_the_clean_face's_outermost_heavy_atom_ang": 1.1, "binding_energy_eV": {"r²SCAN": 399.16, "RPBE": 399.22, "PBEsol": 399.5}, "shifts": [{"from": "free NH3's N bonded to 3 H", "eV": {"r²SCAN": -1.77, "RPBE": -1.93, "PBEsol": -1.34}, "initial-state_part_in_r²SCAN_eV": 4.32, "final-state_part_in_r²SCAN_eV": -6.09}], "in_r²SCAN": {"bader_charge_without_and_with_the_hole_e": [-0.26, -0.58], "species'_gain_of_bader_electrons_with_the_hole": 1.14, "correction_for_the_hole's_images_already_included_eV": 0.0}}, {"line": "O 1s", "atom": "O2", "which_is": "O in NO, bonded to N", "atoms_like_it_with_itself": 1, "bond_lengths_ang": {"N": [1.23]}, "height_over_the_clean_face's_outermost_heavy_atom_ang": 2.3, "binding_energy_eV": {"r²SCAN": 530.01, "RPBE": 530.13, "PBEsol": 530.25}, "shifts": [{"from": "free H2O's O bonded to 2 H", "eV": {"r²SCAN": -5.3, "RPBE": -5.4, "PBEsol": -4.97}, "initial-state_part_in_r²SCAN_eV": 1.42, "final-state_part_in_r²SCAN_eV": -6.72}], "in_r²SCAN": {"bader_charge_without_and_with_the_hole_e": [-0.45, -0.47], "species'_gain_of_bader_electrons_with_the_hole": 1.04, "correction_for_the_hole's_images_already_included_eV": 0.0}}, {"line": "Cu 2p3/2", "atom": "Cu3", "which_is": "surface Cu bonded to 8 Cu, and to N of the species", "atoms_like_it_with_itself": 4, "bond_lengths_ang": {"Cu": "2.50 to 2.59", "species N": [2.06]}, "height_over_the_clean_face's_outermost_heavy_atom_ang": 0.1, "binding_energy_eV": {"r²SCAN": 932.67, "RPBE": 932.67, "PBEsol": 932.68}, "shifts": [{"from": "the substrate's own line", "eV": {"r²SCAN": -0.13, "RPBE": -0.14, "PBEsol": -0.13}, "initial-state_part_in_r²SCAN_eV": -0.15, "final-state_part_in_r²SCAN_eV": 0.02}], "in_r²SCAN": {"bader_charge_without_and_with_the_hole_e": [0.16, 0.61], "correction_for_the_hole's_images_already_included_eV": 0.0}}], "agreement_of_the_functionals": {"shifts_whose_sign_they_agree_on": 3, "shifts_whose_sign_they_disagree_on": 0, "their_mean_span": "0.34 eV, or 14% of the shifts' mean size"}, "clean_face's_top_atoms'_binding_energies_in_r²SCAN_eV": ["Cu bonded to 8 Cu, 0.0 Å deep: 932.43", "Cu bonded to 12 Cu, 1.7 Å deep: 932.76"], "structure": {"about": "In Å, with z along the outward normal. The atoms with lines are numbered, and the rest of the species and the slab's nearest atoms follow.", "cell_ang": [[10.07, 0.0, 0.0], [0.0, 10.07, 0.0], [0.0, 0.0, 18.0]], "atoms": ["N1 0.00 0.00 0.00", "O2 0.00 0.00 1.23", "Cu3 1.26 -1.26 -1.04", "Cu -1.26 -1.26 -1.04", "Cu -1.26 1.26 -1.04", "Cu 1.26 1.26 -1.04", "Cu 2.51 -2.51 -2.82", "Cu 0.00 -2.51 -2.83", "Cu 2.50 0.00 -2.83", "Cu 1.26 -3.78 -1.10", "Cu 3.78 -1.26 -1.10", "Cu 0.00 0.00 -2.92", "Cu -1.26 -3.78 -1.10", "Cu 3.78 1.26 -1.10", "Cu 3.78 -3.78 -1.10", "Cu 1.26 -1.26 -4.63"]}, "run_times": ["the ground state of a slab in VASP, in PBEsol and then RPBE and then r²SCAN (66 atoms): 1,391 s on 16 vCPUs (AMD EPYC).", "a core hole of a slab in VASP, in PBEsol and then RPBE and then r²SCAN, 3 runs (66 atoms): 1,193 to 4,022 s each on 16 vCPUs (AMD EPYC, Intel Xeon)."]}